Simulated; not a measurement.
{"formula": "K2MgPuS4", "space_group": "P2/m", "property": "magnetic ground state among collinear orders", "method": {"name": "r²SCAN", "program": "dft", "known_error": "On compounds of Ce, Yb and the actinides in our tests, it told rightly whether a magnet has a net moment or is an antiferromagnet in 29 of 41, and gave moments to 30 of 43 that have no magnetic order."}, "notes": ["The moments are spins alone, and a site's is that within a sphere whose radius is about 0.4 of its atom's shortest bond.", "A label such as S1 counts that element's sites, in the structure's order.", "The values with spin–orbit coupling rest on a further run, with no atom moved and the spins started along c. All the others leave it out. A small change in an actinide's spin doesn't show that the coupling matters little.", "A partly filled 5f shell has several states in r²SCAN, and a calculation can end in one that is up to 0.1 eV per atom above the lowest, with another gap and another ranking of the magnetic orders.", "The moments on plutonium are the spins alone, without the orbital moment, which opposes the spin and is usually as large or larger. The real moments on plutonium, and their order, may be quite different, or they may vanish. With five 5f electrons plutonium's real moment is about 1 μB at most, and with six it is zero, so a larger spin here doesn't mean a larger real moment.", "r²SCAN puts the filled 5f levels of plutonium too high and the empty ones too low, so the real gap may be much wider than r²SCAN's."], "caution": "Some of these results are doubtful; see the notes after them.", "structure": {"cell": {"a": 6.736, "b": 4.037, "c": 7.64, "beta": 107.69}, "sites": [["K", "1a", 0, 0, 0], ["K", "1e", 0.5, 0.5, 0], ["Mg", "1f", 0, 0.5, 0.5], ["Pu", "1g", 0.5, 0, 0.5], ["S", "2m", 0.2327, 0, 0.6953], ["S", "2n", 0.2642, 0.5, 0.3008]], "relaxed_in": "r²SCAN", "starting_structure": "a calculated one from the Alexandria database"}, "values": {"magnetic_order": "ferromagnetic", "kind_of_order_is_decided_in_this_method": false, "net_moment_μB_per_formula_unit": 4.0, "magnetisation_T": 0.24, "site_moments_μB": {"Pu": 4.04, "S1": -0.08, "S2": -0.07}, "with_spin_orbit": {"sizes_of_spin_moments_μB": {"Pu": 3.83}, "net_spin_moment_μB_per_formula_unit": 3.87}, "without_it_on_the_same_k_points": {"sizes_of_spin_moments_μB": {"Pu": 4.04}, "net_spin_moment_μB_per_formula_unit": 4.0}, "list_of_orders": [{"order": "parallel spins", "energy_meV_per_magnetic_atom": 0}, {"order": "spins opposed in none of the Pu–Pu pairs at 4.04 Å, none at 6.74 Å and all at 7.64 Å", "energy_meV_per_magnetic_atom": 0.1}, {"order": "spins opposed in none of the Pu–Pu pairs at 4.04 Å, all at 6.74 Å and none at 7.64 Å", "energy_meV_per_magnetic_atom": 0.6}, {"order": "spins opposed in none of the Pu–Pu pairs at 4.04 Å, all at 6.74 Å and all at 7.64 Å", "energy_meV_per_magnetic_atom": 0.8}, {"order": "spins opposed in all of the Pu–Pu pairs at 4.04 Å, none at 6.74 Å and all at 7.64 Å", "energy_meV_per_magnetic_atom": 1.0}]}, "ground_state": {"method": "r²SCAN", "program": "dft", "energy_above_hull_meV_per_atom": 27}, "notes_on_the_results": {"notes": ["A run with spin–orbit coupling can settle in several states, so it was started both afresh and from the saved density of a run without the coupling. The start from the density gives the values with the coupling, since it ended 15 meV per Pu atom below the fresh start, which had a gap of 0.74 eV. These starts can't rule out a still lower state. Each run that read the density was on the DFT code, and its time includes a repeat of the run that saved it.", "By their coarse meshes of k-points, the list's energies can be several meV off.", "The magnetic order is undecided, since the lowest states are too close to rank with confidence. One of them has opposed spins and no net moment, and the values are for another.", "This is the lowest state found from eight collinear starts. The list's distances and energies, per Pu, are from rougher runs with fewer k-points, on the structure relaxed from parallel spins. With the full k-points, and relaxed only where that promised a gain, the best other state lies within 0.1 meV per Pu of it. In the rougher runs, an opposed order at +1.0 meV per Pu has a gap in r²SCAN that is 0.37 eV wider than parallel spins'. The list leaves out further states, from +1.1 up."]}}